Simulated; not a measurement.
{"formula": "MgFe2Mo2O8Cl2", "space_group": "C2/m", "property": "relaxed structure and formation energy", "method": {"name": "r²SCAN+U (U = 2.5 eV on Fe and 2.7 eV on Mo)", "program": "dft", "known_error": "On oxides and halides with a U in our tests, it missed measured formation enthalpies by 0.03 eV per atom and volumes by 1% on average. Its competing phases and elements may have used any of our builds. Put on one zero, their energies agreed within 0.13 meV per atom in nine of ten, but about one magnetic run in fifty ended in another state."}, "notes": ["A learned potential took the relaxation's first steps, and DFT finished it. No distortion of lower symmetry was looked for, except any that an order of spins or orbitals brings, so the crystal may be unstable against one.", "The hull is built from a list of measured and predicted phases of these elements, in the same method. Most of those were relaxed by a learned potential and then loosely by DFT, which in a few left the potential's cell as it was.", "The energies of the metals with a U, and of O₂, F₂ and Cl₂, each have a shift that is fitted to measured formation enthalpies.", "A label such as O1 counts that element's sites, in the structure's order.", "The relaxed crystal is itself among the listed phases, one from the Materials Project.", "Its gap is called direct or indirect in the zone of the magnetic cell, which is twice as large as the crystal's primitive cell and folds its bands.", "In our tests on oxides, the gap in r²SCAN with a U missed measured ones by 0.5 eV on average, and was about as often too wide as too narrow.", "r²SCAN+U can choose the wrong magnetic order, or give one to a crystal that really has none."], "caution": "Some of these results are doubtful; see the notes after them.", "structure": {"cell": {"a": 9.912, "b": 9.901, "c": 5.118, "beta": 91.63}, "sites": [["Mg", "2a", 0, 0, 0], ["Fe", "4i", 0.2515, 0, 0.3153], ["Mo", "4h", 0, 0.2417, 0.5], ["O", "8j", 0.0809, 0.1356, 0.267], ["O", "8j", 0.1199, 0.343, 0.6609], ["Cl", "4i", 0.2302, 0, 0.8097]], "relaxed_in": "r²SCAN+U (U = 2.5 eV on Fe and 2.7 eV on Mo)", "before_relaxation": {"source": "a calculated one from the Materials Project", "space_group": "C2/m", "cell": {"a": 10.066, "b": 10.033, "c": 5.175, "beta": 91.21}, "sites": [["Mg", "2a", 0, 0, 0], ["Fe", "4i", 0.2516, 0, 0.3115], ["Mo", "4h", 0, 0.242, 0.5], ["O", "8j", 0.082, 0.1351, 0.2654], ["O", "8j", 0.1189, 0.3433, 0.6629], ["Cl", "4i", 0.2287, 0, 0.8104]]}}, "values": {"formation_energy_eV_per_atom": -1.929, "energy_above_hull_meV_per_atom": 17, "band_gap_eV": 2.28, "gap_is_direct": false, "least_direct_gap_eV": 2.29, "density_g_per_cm3": 3.48, "volume_Å3_per_atom": 16.73, "magnetic_order": "antiferromagnetic", "kind_of_order_is_decided_in_this_method": true, "net_moment_μB_per_formula_unit": 0.0, "dimensions_of_bonding": 3, "is_polar": false, "nearest_neighbours_Å": {"Mo–O": 1.74, "Fe–O": 2.01, "Mg–O": 2.06, "Mg–Cl": 2.51}, "neighbours": {"Mg": "4 O at 2.06 Å and 2 Cl at 2.51 Å [MgO₄Cl₂ octahedron, angles 81 to 99°]", "Fe": "4 O (2 at 2.01 and 2 at 2.17 Å) and 2 Cl at 2.55 and 2.59 Å [FeO₄Cl₂ octahedron, angles 77 to 101°]", "Mo": "4 O (2 at 1.74 and 2 at 1.80 Å) [MoO₄ tetrahedron]", "O1": "1 Mo at 1.80 Å, 1 Mg at 2.06 Å and 1 Fe at 2.17 Å", "O2": "1 Mo at 1.74 Å and 1 Fe at 2.01 Å (Mo–O–Fe 154°)", "Cl": "1 Mg at 2.51 Å and 2 Fe at 2.55 and 2.59 Å"}, "shortest_distances_of_other_pairs_Å": {"Mg–Fe": 2.93, "Mg–Mo": 3.5, "Fe–Mo": 3.6}, "lowest_mixture_of_other_formulas": [{"formula": "MgMoO4", "space_group": "C2/m", "share_of_atoms": 0.4, "formation_energy_eV_per_atom": -2.399, "structure_is_from": "the Materials Project"}, {"formula": "FeCl2", "space_group": "C2/m", "share_of_atoms": 0.2, "formation_energy_eV_per_atom": -1.209, "structure_is_from": "the Materials Project"}, {"formula": "Fe2Mo3O12", "space_group": "Pbcn", "share_of_atoms": 0.189, "formation_energy_eV_per_atom": -1.854, "structure_is_from": "the Materials Project"}, {"formula": "Fe2O3", "space_group": "R-3c", "share_of_atoms": 0.111, "formation_energy_eV_per_atom": -1.703, "structure_is_from": "the Materials Project"}, {"formula": "MoO2", "space_group": "P4_2/mnm", "share_of_atoms": 0.1, "formation_energy_eV_per_atom": -2.052, "structure_is_from": "the Materials Project"}], "energy_above_that_mixture_meV_per_atom": 17}, "notes_on_the_results": {"notes": ["Through its 4 O and 2 Cl, Mg shares faces with 2 Fe, and corners with 2 Fe and 4 Mo. Through its 4 O and 2 Cl, Fe shares a face with 1 Mg, and corners with 1 Mg, 2 Fe (Fe–Cl–Fe 171°) and 4 Mo. Through its 4 O, Mo shares corners with 2 Mg and 4 Fe.", "The formation energy is relative to hcp Mg, Fe's fitted energy, Mo's fitted energy, O₂'s fitted energy and Cl₂'s fitted energy.", "Learned potentials relaxed some other structures of this formula and put them higher, and DFT didn't calculate them. The nearest are in space groups Pm, P1 and Cm, and are estimated to lie about 100, 110 and 125 meV per atom higher.", "Occupations of the d shells' natural orbitals, out of 1 for each spin, with U = 2.5 eV on Fe and 2.7 eV on Mo: Fe, majority 1.00, 0.99 × 3, 0.98 and minority 0.98, 0.11, 0.09, 0.04, 0.03; Mo, 0.41, 0.40 × 2, 0.39, 0.37 in both spins.", "The electrons with a U may settle in several states, and this is the lowest that a search found in this cell."]}, "run_times": {"relaxation_and_ground_state": ["r²SCAN+U single point, 6 runs (spin-polarised): from 11 s (15 atoms, 40 k-points) to 31 s (15 atoms, 160 k-points) on 4 vCPUs, summing to 1.8 min.", "r²SCAN+U single point, 2 runs (spin-polarised): 10 s (15 atoms, 160 k-points) and 26 s (30 atoms, 80 k-points) on 16 vCPUs (AMD EPYC).", "r²SCAN+U search for the lowest filling of the orbitals, 2 runs (spin-polarised, light settings): 28 s (30 atoms, 4 k-points) and 2.2 min (15 atoms, 8 k-points) on 4 vCPUs.", "r²SCAN+U relaxation (15 atoms, 40 k-points, spin-polarised, 7 steps): 43 s on 4 vCPUs (Intel Xeon 6975P-C).", "r²SCAN+U single point, 7 runs (15 atoms, light settings): from 14 s (40 k-points) to 33 s (40 k-points, spin-polarised) on 4 vCPUs (Intel Xeon), summing to 3.1 min.", "r²SCAN+U single point, 10 runs (30 atoms, spin-polarised, light settings): from 13 s (20 k-points) to 30 s (24 k-points) on 16 vCPUs (Intel Xeon), summing to 3.0 min.", "r²SCAN+U single point with band energies, 2 runs (30 atoms, 80 k-points, spin-polarised): 24 s (bands at 14 k-points) and 36 s (bands at 59 k-points) on 16 vCPUs (AMD EPYC).", "Together these used 1.8 vCPU-hours."]}}